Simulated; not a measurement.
{"formula": "Sr2AlSbO6", "space_group": "Fm-3m", "property": "Bader charges", "method": {"name": "r²SCAN, with Bader's analysis of the density", "program": "our DFT code", "known_error": "In our tests on over 100 crystals, our DFT code's and VASP's mean charges of an element differed by 0.01 e in the median, and by about 0.3 e at most, in perchlorates, where our DFT code's match a calculation with all the electrons."}, "notes": ["A Bader charge is not an oxidation state: in a salt it's usually smaller, and in an alloy it also counts how the atoms share the space.", "Our own script averages the atoms' charges, and gives any maximum of the density on a bond between two like atoms of a non-metal or metalloid to those atoms.", "The values leave out spin–orbit coupling.", "The remaining notes are on the crystal's structure and ground state.", "The gap in r²SCAN is typically 20 to 30% too narrow, by our tests."], "values": {"mean_charges_e": {"Sr": 1.62, "Al": 2.61, "Sb": 3.11, "O": -1.49}, "mean_basin_volumes_Å3": {"Sr": 15.2, "Al": 3.2, "Sb": 8.3, "O": 12.6}}, "structure": {"cell": {"a": 7.771}, "sites": [["Sr", "8c", 0.25, 0.25, 0.25], ["Al", "4a", 0, 0, 0], ["Sb", "4b", 0.5, 0.5, 0.5], ["O", "24e", 0.2464, 0, 0]], "relaxed_in": "r²SCAN", "starting_structure": "a calculated one from the Open Quantum Materials Database"}, "ground_state": {"method": "r²SCAN", "program": "our DFT code", "energy_above_hull_meV_per_atom": 0, "magnetic_order": "none"}, "run_times": {"this_property": ["Our DFT code, r²SCAN single point with Bader charges (10 atoms, 7×7×7 k-mesh): 11 s on 4 vCPUs (AMD EPYC)."]}}